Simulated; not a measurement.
{"formula": "C2H12Fe2N2O10P2", "space_group": "P2_1/c", "property": "orbital make-up of the electronic states", "method": {"name": "r²SCAN+U+rVV10 (U = 2.5 eV on Fe), with Löwdin's projections of the states", "program": "our DFT code", "known_error": "In our tests on eleven compounds of Cr to Ni, VASP's U, which acts on other orbitals than our DFT code's, gave the d states 1 to 9 points more of the valence edge, in one made the lowest empty state another band's, and moved the d states' centre up by up to 0.4 eV and the anion's p down by up to 0.6 in the five where those were compared, while another choice of orbitals often changes a share by 10 to 60% of itself."}, "notes": ["Our DFT code projects the states on free atoms' orbitals, made orthogonal by Löwdin's method, and our own script averages over energy, so counts and shares are approximate.", "A shell's centre is the mean energy of the middle 80% of its filled states, over all its element's atoms, and its marks are the means around their 10% and 90% points. Its count includes its share of the bonds, so a formally empty shell has one too.", "What a shell has below the lowest energy that is counted, as in the 2s bands of N, O and F, is left out, so its count can be short.", "Energies are from the valence-band top, and states are counted down to −12 eV. A shell may have gaps between its marks, so its centre is a mean and needn't be a level. Weight in a distant band can pull a mark far out, and the centre too.", "The U lowers the filled states of the shell that it acts on and raises the empty ones, so these figures depend on its size.", "The shares of the highest filled and the lowest empty state are means over any states that are degenerate with them. Those within 0.3 eV can differ, since a flatter band nearby can outweigh that state.", "The rest of the states lies in shells that aren't named, such as most elements' outer s, or in no orbital, as between the atoms. Most metals' empty p shells aren't projected on, so their neighbours' counts and shares take in part of that weight.", "The remaining notes are on the crystal's structure and ground state.", "In our tests on oxides, the gap in r²SCAN with a U missed measured ones by 0.5 eV on average, and was about as often too wide as too narrow.", "r²SCAN+U+rVV10 can choose the wrong magnetic order, or give one to a crystal that really has none."], "structure": {"cell": {"a": 4.491, "b": 6.125, "c": 18.371, "beta": 94.3}, "sites": [["N", "4e", 0.0557, 0.2344, 0.4524], ["H", "4e", 0.0946, 0.6067, 0.0623], ["H", "4e", 0.1435, 0.2194, 0.9048], ["H", "4e", 0.2198, 0.659, 0.4681], ["H", "4e", 0.221, 0.1751, 0.4897], ["H", "4e", 0.2735, 0.5237, 0.5545], ["H", "4e", 0.3688, 0.614, 0.6897], ["Fe", "4e", 0.0039, 0.6411, 0.2542], ["C", "4e", 0.108, 0.5886, 0.5135], ["P", "4e", 0.4919, 0.1, 0.6539], ["O", "4e", 0.1542, 0.6136, 0.6933], ["O", "4e", 0.2361, 0.1055, 0.7083], ["O", "4e", 0.3211, 0.105, 0.3257], ["O", "4e", 0.3254, 0.6888, 0.3333], ["O", "4e", 0.3588, 0.0832, 0.576]], "relaxed_in": "r²SCAN+U+rVV10 (U = 2.5 eV on Fe)", "starting_structure": "a measured one from the Crystallography Open Database"}, "values": {"filled_shells": {"N 2p": {"electrons_per_atom": 3.9, "centre_eV": -7.01, "lower_mark_eV": -9.2, "upper_mark_eV": -3.6}, "H 1s": {"electrons_per_atom": 0.5, "centre_eV": -6.16, "lower_mark_eV": -9.5, "upper_mark_eV": -3.1}, "Fe 3d": {"electrons_per_atom": 5.6, "centre_eV": -5.76, "lower_mark_eV": -7.5, "upper_mark_eV": -1.9}, "C 2p": {"electrons_per_atom": 2.9, "centre_eV": -5.21, "lower_mark_eV": -8.7, "upper_mark_eV": -2.9}, "P 3p": {"electrons_per_atom": 1.1, "centre_eV": -4.95, "lower_mark_eV": -7.1, "upper_mark_eV": -2.3}, "O 2p": {"electrons_per_atom": 5.1, "centre_eV": -2.88, "lower_mark_eV": -6.7, "upper_mark_eV": -0.6}}, "shares_within_0.3_eV_of_the_valence_band_top_percent": {"O 2p": 84, "Fe 3d": 12, "N 2p": 1, "the rest": 2}, "shares_within_0.3_eV_of_the_conduction_band_bottom_percent": {"Fe 3d": 92, "O 2p": 7, "the rest": 1}, "shares_of_the_highest_filled_state_percent": {"O 2p": 86, "Fe 3d": 10, "N 2p": 1, "the rest": 2}, "shares_of_the_lowest_empty_state_percent": {"Fe 3d": 94, "O 2p": 3, "the rest": 2}}, "ground_state": {"method": "r²SCAN+U+rVV10", "program": "our DFT code", "energy_above_hull_meV_per_atom": 60, "magnetic_order": "antiferromagnetic"}, "run_times": {"this_property": ["Our DFT code, r²SCAN+U+rVV10 single point with density of states (60 atoms, 72 k-points, 351-point k-mesh for the density of states, spin-polarised): 5.6 min on 16 vCPUs (AMD EPYC)."]}}